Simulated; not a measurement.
{"formula": "K4CuV5O15Cl", "space_group": "P4", "property": "band gap and magnetic moments under pressure", "method": {"name": "r²SCAN, from cells of slightly less and more volume with the shape and atoms relaxed, at 0 K", "program": "dft", "known_error": "In our tests of r²SCAN on nine mostly stiff crystals without moments, the gap's dE/d ln V was on average 1.0 eV from the measured one and its dE/dP 7 meV per GPa, though a soft crystal's error per GPa can be many times that, and those tests say nothing of a magnet's slopes."}, "notes": ["The remaining notes are on the crystal's structure and ground state.", "r²SCAN can choose the wrong magnetic order, or give one to a crystal that really has none."], "caution": "The crystal's structure or ground state is in some doubt; see the notes after the results.", "structure": {"cell": {"a": 8.841, "c": 5.466}, "sites": [["K", "4d", 0.1533, 0.3149, 0], ["Cu", "1a", 0, 0, 0.4069], ["V", "1b", 0.5, 0.5, 0.4377], ["V", "4d", 0.138, 0.6303, 0.4703], ["O", "1b", 0.5, 0.5, 0.7268], ["O", "2c", 0, 0.5, 0.3507], ["O", "4d", 0.0929, 0.8028, 0.3686], ["O", "4d", 0.1396, 0.622, 0.7687], ["O", "4d", 0.3143, 0.5836, 0.3455], ["Cl", "1a", 0, 0, 0.8707]], "relaxed_in": "r²SCAN", "starting_structure": "a measured one from the Crystallography Open Database"}, "values": {"gap_slope_with_pressure_meV_per_GPa": -143, "gap_slope_with_log_volume_eV": 4.51, "least_direct_gap_slope_with_log_volume_eV": 4.43, "log_moment_slope_with_log_volume": null, "hydrostatic_bulk_modulus_GPa": 31.6}, "ground_state": {"method": "r²SCAN", "program": "dft", "energy_above_hull_meV_per_atom": 0, "band_gap_eV": 0.65, "magnetic_order": "ferromagnetic", "kind_of_order_is_decided_in_this_method": false}, "notes_on_the_results": {"notes": ["With 2% less and more volume (steps of 0.02 in ln V), and the shape and atoms relaxed, in the same magnetic order, the pressure changes by +0.67 and −0.60 GPa, which is a bulk modulus of 31.6 GPa. Each 1% of volume changes a by 0.08% and c by 0.83%.", "The r²SCAN gap changes by −91 meV when squeezed and by +90 meV when stretched, so dE/d ln V is 4.51 eV and dE/dP is −142.8 meV per GPa.", "The least direct gap changes by −89 meV when squeezed and by +88 meV when stretched, so its dE/d ln V is 4.43 eV and its dE/dP is −140.3 meV per GPa.", "The moments are too weak for a slope, at 0.044 μB per atom. From the squeezed cell to the stretched one, the integral of the spin density's size is 0.044, 0.044 and 0.044 μB per atom.", "The remaining notes are on the crystal's structure and ground state.", "The magnetic order is undecided, since the lowest states are too close to rank with confidence.", "The gap depends on the order: in r²SCAN and on the same k-points, another state, with opposed spins and no net moment, has a gap that is 0.20 eV wider.", "Without a U, the gap in r²SCAN of a compound with moments on an open d shell can be several times too narrow."]}, "run_times": {"this_property": ["r²SCAN relaxation in a fixed cell, 5 runs (26 atoms, 90 k-points, spin-polarised): from 27 s (2 steps) to 3.2 min (8 steps) on 16 vCPUs, summing to 6.6 min.", "r²SCAN single point with band energies, 3 runs (26 atoms, 90 k-points, bands at 35 k-points, spin-polarised): 23 to 29 s each on 16 vCPUs (AMD EPYC), summing to 76 s.", "Together these used 2.1 vCPU-hours."]}}